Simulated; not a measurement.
{"formula": "Na3NpO4(OH)2", "space_group": "Fdd2", "property": "Seebeck coefficient against doping and temperature", "of": {"carriers": "holes"}, "method": {"name": "Boltzmann equation at a constant relaxation time, on HSE06's bands with spin–orbit coupling, as our own script fitted them to its levels and r²SCAN's", "program": "The DFT code and BoltzTraP2 26.3.1", "known_error": "In our only tests with gaps over 1 eV in r²SCAN, on three oxides and TiCoSb, whose gaps reach 2.2 eV, it fell short of all 14 measured coefficients, typically by a third. Our checks add no k-points between the lines that a note describes, so a value can occasionally be off by several times what they show, above all where many bands cross near an edge, as in a supercell."}, "notes": ["Each mass is that of one parabolic band with as many holes and the same conductivity or Seebeck coefficient.", "The values without an axis are for grains of all orientations side by side.", "While one sign of carrier conducts, the coefficient depends on how the relaxation time changes with energy, and not on its length. The second set of values has scattering in proportion to the density of states, which in doped crystals missed measurements by more, nearly always falling short, and sometimes had the wrong sign.", "The highest power factor is sought among the dopings of 10¹⁷ to 10²¹ per cm³ that give the coefficient the carriers' own sign, and leave the Fermi level within 0.5 eV of the gap.", "Doping only moves the Fermi level in the static crystal's bands, which is crude at 10²¹ per cm³. Phonon drag and polarons are left out, and whether the crystal can be so doped or so heated isn't calculated.", "The remaining notes are on the crystal's structure and ground state.", "Where empty 5f levels set the gap, that in r²SCAN can be far narrower than a hybrid functional's, and we haven't tested it against measurement.", "With spin–orbit coupling a gap in r²SCAN is usually too narrow, so it needn't be nearer the real one than the gap without."], "caution": "Some of these results are doubtful; see the notes after them.", "structure": {"cell": {"a": 5.927, "b": 20.072, "c": 10.211}, "sites": [["Na", "8a", 0, 0, 0], ["Na", "16b", 0.0042, 0.0911, 0.3422], ["Np", "8a", 0, 0, 0.6656], ["O", "16b", 0.0579, 0.3205, 0.402], ["O", "16b", 0.1054, 0.3027, 0.7851], ["O", "16b", 0.1094, 0.3022, 0.0482], ["H", "16b", 0.0065, 0.3624, 0.3651]], "relaxed_in": "r²SCAN", "starting_structure": "a measured one from the Crystallography Open Database"}, "values": {"net_doping_per_cm3": [1e+18, 1e+19, 1e+20, 1e+21], "seebeck_coefficient_microvolt_per_K": {"300 K": [673, 475, 279, 97], "600 K": [744, 546, 348, 152], "900 K": [783, 585, 386, 188]}, "seebeck_coefficient_with_scattering_by_density_of_states_microvolt_per_K": {"300 K": [620, 422, 226, 45], "600 K": [700, 502, 303, 107], "900 K": [746, 547, 349, 150]}, "seebeck_coefficient_by_axis_microvolt_per_K": {"a": {"300 K": [676, 478, 282, 103], "600 K": [749, 551, 353, 157], "900 K": [788, 589, 391, 193]}, "b": {"300 K": [674, 475, 279, null], "600 K": [745, 546, null, null], "900 K": [null, null, null, null]}, "c": {"300 K": [670, 471, 275, null], "600 K": [738, 540, 342, null], "900 K": [null, null, null, null]}}, "conductivity_over_relaxation_time_1e18_per_ohm_m_s": {"300 K": [0.0056, 0.056, 0.55, 4.2], "600 K": [0.003, 0.029, 0.29, 2.3], "900 K": [0.0018, 0.018, 0.17, 1.5]}, "conductivity_over_relaxation_time_by_axis_1e18_per_ohm_m_s": {"a": {"300 K": [0.0037, 0.037, 0.36, 2.8], "600 K": [0.002, 0.02, 0.2, 1.6], "900 K": [0.0012, 0.012, 0.12, 1.1]}, "b": {"300 K": [0.0097, 0.096, 0.94, 7.2], "600 K": [0.0051, 0.051, null, null], "900 K": [null, null, null, null]}, "c": {"300 K": [0.0035, 0.035, 0.34, 2.5], "600 K": [0.0018, 0.018, 0.17, null], "900 K": [null, null, null, null]}}, "fermi_level_below_the_valence_band_top_eV": {"300 K": [-0.14, -0.08, -0.02, 0.06], "600 K": [-0.36, -0.24, -0.12, 0.01], "900 K": [-0.59, -0.41, -0.24, -0.05]}, "conductivity_mass_in_electron_masses": {"300 K": [5.0, 5.0, 5.2, 6.7], "600 K": [9.5, 9.6, 9.8, 12], "900 K": [16, 16, 16, 19]}, "seebeck_mass_in_electron_masses": {"300 K": [4.0, 4.0, 4.0, 3.5], "600 K": [3.5, 3.5, 3.5, 3.1], "900 K": [3.1, 3.1, 3.1, 2.9]}, "highest_power_factor_over_relaxation_time_1e10_W_per_m_K2_s": {"300 K": 5.6, "600 K": 5.9, "900 K": 5.4}, "doping_at_that_power_factor_per_cm3": {"300 K": 4e+20, "600 K": 6e+20, "900 K": 9e+20}, "seebeck_coefficient_at_that_power_factor_microvolt_per_K": {"300 K": 176, "600 K": 197, "900 K": 198}, "gap_of_these_bands_eV": 3.14}, "ground_state": {"method": "r²SCAN", "program": "dft", "energy_above_hull_meV_per_atom": 5, "magnetic_order": "none"}, "notes_on_the_results": {"notes": ["The holes are so heavy that they may hop rather than move in bands, which the calculation assumes.", "The bands are r²SCAN's, corrected by a fit to HSE06's own levels at 36 k-points. Near the edges the fit misses a point that is left out of it by about 5 meV, on average.", "The bands have a gap of 3.14 eV, against a gap of 1.36 eV in r²SCAN with spin–orbit coupling. HSE06 places f bands only roughly, so these results would be unreliable if the narrow f bands of Np lay near a band edge, which this calculation doesn't tell.", "Within 0.3 eV of their top, the valence bands have maxima at the zone-boundary point k = (0, 1, 0) (one valley), at the zone-boundary point k = (0, 0, 1) (one valley, in one spin–orbit branch, 0.16 eV lower) and at a point near k = (0.25, 0, 0.06) (2 valleys, in one spin–orbit branch, 0.28 eV lower). Here k is in the reciprocal axes of the conventional cell. Valleys with a barrier of under 15 meV between them count as one. Where the coupling parts the spins, a valley that is named for a point may lie beside it. Where two bands cross, the interpolation can make the crossing look like a valley.", "The sums count the calculated bands' states within 1.2 eV of the band edges, with BoltzTraP2's limit on the Fermi function's argument (fd._FD_XMAX) set to 60. For the second set, our script finds the mean squared velocity at each energy in bins of 0.005 meV, on up to eight randomly shifted k-meshes.", "BoltzTraP2 interpolated the bands from 175 k-points that symmetry leaves distinct, and misses further points near the edges by about 1 meV. The crystal's lattice planes lie up to 10.0 Å apart, so each k-point near a band edge was put on a line of 12 across the zone, at right angles to those planes. As a check, the sums were repeated with lines of half as many, and with a Fourier series that is smoother from one line to the next, each time with other random shifts. That changes the given tables of Seebeck coefficients and conductivities by 5% or less, with a coefficient's size taken as at least 86 μV/K and at most 500. Any that it changes by over 5%, or doesn't give, is null, as is an axis's coefficient wherever its conductivity is. So is any mass or power factor that rests on one, or itself changes by over 10%, or whose best doping isn't settled."]}, "run_times": {"this_property": ["r²SCAN+SOC single point with band energies, 6 runs (24 atoms, 32 k-points): from 54 s (bands at 6 k-points) to 2.9 min (bands at 64 k-points) on 16 vCPUs, summing to 12 min.", "Gaussian-process model of a hybrid's correction to the bands, 3 runs: 1 to 2 s each on 4 vCPUs (Intel Xeon), summing to 4 s.", "HSE06+SOC single point with band energies, 3 runs (24 atoms, 15 k-points, light settings): from 9.7 min (bands at 9 k-points) to 12 min (bands at 12 k-points) on 32 vCPUs (AMD EPYC), summing to 32 min.", "BoltzTraP2, band interpolation and Boltzmann transport, 3 runs (24 atoms, 32 bands): from 19 s to 32 s (both of those: 175 irreducible k-points) on 4 vCPUs (AMD EPYC), summing to 71 s.", "BoltzTraP2, band interpolation and search for valleys (24 atoms, 32 bands, 52 irreducible k-points): 2 s on 4 vCPUs (AMD EPYC).", "Together these used 20 vCPU-hours."]}}